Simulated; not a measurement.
{"formula": "PbPu2O6", "space_group": "C2/m", "property": "effective masses", "method": {"name": "r²SCAN without spin–orbit coupling or phonons, as the bare bands' conductivity masses, averaged over each edge's carriers at 300 K", "program": "The DFT code and BoltzTraP2 26.3.1"}, "notes": ["A carrier's mass is the harmonic mean over directions.", "The distance to the next band is the least at one k-point, among the states within 0.1 eV of the edge.", "The moments are held in their order, which a real crystal may have lost at 300 K. Another order, even of nearly the same energy, can halve or double a heavy mass.", "Values are capped at 50 mₑ. A heavier mass is only rough, and the interpolation's noise can make it far too light.", "In reality an actinide's 5f bands are much changed by spin–orbit coupling and by correlation, which are left out, so the figures for any edge that is made of them are only a rough guide.", "The remaining notes are on the crystal's structure and ground state.", "A partly filled 5f shell has several states in r²SCAN, and a calculation can end in one that is up to 0.1 eV per atom above the lowest, with another gap and another ranking of the magnetic orders.", "r²SCAN puts the filled 5f levels of plutonium too high and the empty ones too low, so the real gap may be much wider than r²SCAN's, as it was by 1.5 to 2 eV in our tests of three dioxides.", "r²SCAN can choose the wrong magnetic order, or give one to a crystal that really has none."], "caution": "Some of these results are doubtful; see the notes after them.", "structure": {"cell": {"a": 11.691, "b": 4.314, "c": 7.696, "beta": 125.82}, "sites": [["Pb", "2a", 0, 0, 0], ["Pu", "4i", 0.1775, 0, 0.6027], ["O", "4i", 0.0073, 0, 0.6773], ["O", "4i", 0.2756, 0, 0.4138], ["O", "4i", 0.3457, 0, 0.8836]], "relaxed_in": "r²SCAN", "starting_structure": "a calculated one from the Alexandria database"}, "values": {"electron_mass_mₑ": "over 50", "electron_masses_by_direction_mₑ": {"along b": 37, "at 17° from the normal to the ab plane": "over 50", "at 17° from a": "over 50"}, "electron_density_of_states_mass_mₑ": 20, "effective_density_of_conduction_states_at_300_K_per_cm3": 2.2e+21, "distance_to_the_next_conduction_band_of_its_spin_eV": 0.08, "hole_mass_mₑ": 13, "hole_masses_by_direction_mₑ": {"along b": 7.8, "at 12° from the normal to the ab plane": 9.8, "at 12° from a": "over 50"}, "hole_density_of_states_mass_mₑ": 8.9, "effective_density_of_valence_states_at_300_K_per_cm3": 6.7e+20, "distance_to_the_next_valence_band_of_its_spin_eV": 0.04}, "ground_state": {"method": "r²SCAN", "program": "dft", "energy_above_hull_meV_per_atom": 117, "magnetic_order": "antiferromagnetic"}, "notes_on_the_results": {"notes": ["Electrons: 37.4 mₑ along b, 150 at 17° from the normal to the ab plane and 400 at 17° from a, with a harmonic mean of 83. Their density-of-states mass, with all bands and valleys, is 19.8 mₑ. At the edge's own wavevector, the next band of its spin lies 0.16 eV higher. Among the states within 0.1 eV of the edge, that vertical distance falls to about 0.08 eV.", "Holes: 7.83 mₑ along b, 9.78 at 12° from the normal to the ab plane and 140 at 12° from a, with a harmonic mean of 12.6. Their density-of-states mass, with all bands and valleys, is 8.92 mₑ. At the edge's own wavevector, the next band of its spin lies 0.17 eV lower. Among the states within 0.1 eV of the edge, that vertical distance falls to about 0.04 eV.", "The gap of these bands, 1.20 eV, is well under HSE06's, 3.04, so their edges may be other states than the real ones, or have other shapes.", "The magnetic cell is twice as large as the crystal's primitive cell. That folds the bands, so the next band can be the same one, brought from another wavevector.", "The remaining notes are on the crystal's structure and ground state.", "The ground state's moments on plutonium are the spins alone, without the orbital moments that spin–orbit coupling brings. The real moments on plutonium, and their order, may be quite different, or they may vanish."], "on_the_method": {"known_error": "We have no test on magnets or on bands as narrow as its electrons' and holes', whose masses depend strongly on the functional, and whose real carriers often hop as small polarons."}}, "run_times": {"this_property": ["r²SCAN single point with band energies, 4 runs (18 atoms, 144 k-points, spin-polarised): from 1.7 min (bands at 53 k-points) to 3.9 min (bands at 320 k-points) on 16 vCPUs (Intel Xeon), summing to 9.5 min.", "BoltzTraP2, band interpolation and Boltzmann transport (18 atoms, 20 bands, 135 irreducible k-points): 8 s on 4 vCPUs (AMD EPYC).", "Together these used 2.6 vCPU-hours."]}}